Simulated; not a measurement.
{"material": "Pm-3m ScAl₃(111) on P6₃/mmc Cr₂AlC(0001)", "family": "joints between two conductors", "design": {"substrate": "Cr2AlC", "film": "ScAl3", "fit": 1}, "method": "One abrupt interface between two stoichiometric slabs in vacuum, at 0 K, with the film strained to the substrate. Indices are on the axes of each space group's standard setting. Each crystal was relaxed beforehand in r²SCAN+rVV10 in VASP. The learned potential PET-MAD ranked its faces and endings, and with D3 chose the arrangement, and but for magnetic metals and some other magnets set the film's thinning and inner displacements and each slab's far face, which DFT holds as they are. r²SCAN+rVV10 in our DFT code (PAW, 480 eV, dipole correction) relaxed up to 6 Å on each side of the interface, and the same atoms of each slab alone, for up to three pairs of endings. The values are those of the pair with the highest work of separation less the cost of its two cuts, which is the potential's less what the bare slabs gain in DFT.", "check_against_measurements": {"summary": "The works were compared with published values for 30 pairs. The 6 pairs of solid elements, whose values rest on estimated surface energies, were 0.27 J/m² off (root mean square), but the 24 of a metal on a carbide, nitride or boride, mostly measured as liquid drops and then raised by 28% (the median by which the solid metals' calculated surface energies exceed their liquids' measured surface tensions), were 1.3 J/m² too high on average, and their differences hardly beat predicting none (1.15 against 1.26 J/m²). The work functions of 41 faces, nearly all of elements, were 0.31 eV off, and 0.11 eV too low on average. Works between other compounds, and the distance, are unchecked. About a fifth of the library was added after this comparison: most of its magnets, ordered alloys and semimetals, every crystal of over 24 atoms, and those with Pr, Nd or a noble gas.", "properties": {"work of separation": {"bar": "missed, with an error in a change of 1.18 J/m², against a bar of 0.45 and 1.44 for predicting no change", "least_change_taken_as_resolved": "1.45 J/m²"}, "contact potential": {"bar": "missed, with an error in a change of 0.41 eV, against a bar of 0.30 and 0.82 for predicting no change", "least_change_taken_as_resolved": "0.45 eV"}}}, "warnings": ["Cr₂AlC is taken to have no magnetic order, and so has no spin here, whether or not r²SCAN would give it a moment.", "Nothing tests how far the two crystals would react in time, or whether this interface could be grown. Other faces, endings or oxygen contents can give very different values."], "substrate": {"formula": "Cr2AlC", "space_group": "P6_3/mmc", "lattice_lengths_A": [2.824, 2.824, 12.603], "face": "(0001)", "cells_in_the_ending": 1, "outer_planes_before_relaxing": "Cr, C at 1.1 Å, Cr at 2.1 Å", "on_the_relaxed_bare_face": "each element's outermost atom lies at a depth of 0.0 Å for Cr, 1.0 Å for C and 4.2 Å for Al", "bare_work_function_eV": 4.72}, "film": {"formula": "ScAl3", "space_group": "Pm-3m", "lattice_lengths_A": [4.079, 4.079, 4.079], "face": "(111)", "cells_in_the_ending": 1, "outer_planes_before_relaxing": "ScAl₃, ScAl₃ at 2.4 Å", "on_the_relaxed_bare_face": "each element's outermost atom lies at a depth of 0.0 Å for Al and 0.2 Å for Sc", "note": "The lattice lengths are the unstrained crystal's, and the bare levels the strained film's.", "bare_work_function_eV": 4.41}, "fit": "1 cell of ScAl₃(111) on 4 of Cr₂AlC(0001), with [1-10] along [11-20], in 27.6 Å² and 52 atoms; the film is strained by −2.1% and −2.1% in the plane and +1.0% along its normal", "values": {"work_of_separation_J_per_m2": 4.83, "shortest_distance_across_A": 2.62, "contact_potential_eV": -0.31}, "standard_errors": {}, "definitions": {"work_of_separation_J_per_m2": "The energy to part the interface into two relaxed slabs, with the film still strained.", "shortest_distance_across_A": "The shortest distance between an atom of the substrate and one of the film.", "contact_potential_eV": "The film's work function less the substrate's, on the bare faces that join."}, "search": ["the learned potential PET-MAD, with D3's dispersion, relaxed 32 placings of 2 pairs of endings, and has a work of separation of 4.78 J/m² for this one", "Cr₂AlC ends, before relaxing and in one cell of its face, in Cr, C at 1.1 Å, Cr at 2.1 Å", "ScAl₃ ends, before relaxing and in one cell of its face, in ScAl₃, ScAl₃ at 2.4 Å"], "other_endings": [], "bonding": "shortest distance across 2.62 Å (Al–Cr, the film's atom first); contacts within 1.17 times their covalent radii and 0.7 Å of both atoms' shortest: Al–Cr 32.6 per nm² at 2.62–2.66 Å, Sc–Cr 10.9 per nm² at 2.82–2.84 Å", "structure": {"cell_A": [[5.648, 0.0, 0.0], [-2.824, 4.892, 0.0], [0.0, 0.0, 35.84]], "symbols": "Al Cr C Cr Al Cr C Cr Al Cr C Cr Al Cr C Cr Al Cr C Cr Al Cr C Cr Al Cr C Cr Al Cr C Cr Sc Al Al Al Sc Al Al Al Sc Al Al Al Sc Al Al Al Sc Al Al Al", "substrate_atoms": 32, "positions_from_the_learned_potential_A": [[-0.0, 1.64, 6.71], [1.41, 0.82, 8.89], [-0.0, 0.0, 9.94], [0.0, 1.63, 11.03], [1.41, 0.82, 13.12], [0.02, 1.62, 15.23], [-2.82, 4.89, 16.31], [1.41, 0.81, 17.44], [-1.42, 4.08, 6.71], [-0.0, 3.26, 8.89], [-1.41, 2.45, 9.94], [-1.41, 4.08, 11.03], [-0.0, 3.26, 13.13], [-1.41, 4.09, 15.23], [4.24, 2.44, 16.28], [-0.01, 3.25, 17.36], [2.82, 1.64, 6.71], [4.24, 0.82, 8.89], [2.82, 0.0, 9.94], [2.83, 1.63, 11.03], [4.23, 0.81, 13.13], [2.81, 1.62, 15.23], [-0.0, 4.89, 16.31], [4.24, 0.83, 17.36], [1.41, 4.08, 6.71], [2.82, 3.26, 8.89], [1.41, 2.45, 9.94], [1.41, 4.08, 11.03], [2.82, 3.26, 13.13], [1.41, 4.07, 15.23], [1.41, 2.44, 16.31], [2.84, 3.25, 17.36], [4.23, 2.44, 29.02], [0.01, 0.0, 29.13], [2.8, 0.0, 29.13], [1.41, 2.42, 29.13], [1.41, 4.07, 26.63], [2.81, 1.62, 26.7], [0.0, 1.62, 26.7], [-1.42, 4.08, 26.7], [1.41, 0.81, 24.3], [-0.01, 3.25, 24.31], [2.82, 3.25, 24.3], [4.23, 0.81, 24.3], [4.23, 2.44, 21.93], [0.01, 0.0, 21.94], [2.8, 0.0, 21.94], [1.41, 2.42, 21.94], [1.41, 4.07, 19.69], [2.84, 1.64, 19.46], [-0.03, 1.64, 19.46], [-1.42, 4.05, 19.46]], "relaxed_positions_A": [[-0.0, 1.64, 6.71], [1.41, 0.82, 8.89], [-0.0, 0.0, 9.94], [0.0, 1.63, 11.03], [1.41, 0.82, 13.1], [0.01, 1.63, 15.19], [-2.82, 4.89, 16.27], [1.41, 0.82, 17.38], [-1.42, 4.08, 6.71], [-0.0, 3.26, 8.89], [-1.41, 2.45, 9.94], [-1.41, 4.08, 11.03], [0.0, 3.26, 13.11], [-1.41, 4.09, 15.19], [4.24, 2.45, 16.23], [-0.01, 3.25, 17.29], [2.82, 1.64, 6.71], [4.24, 0.82, 8.89], [2.82, 0.0, 9.94], [2.83, 1.63, 11.03], [4.24, 0.81, 13.11], [2.82, 1.62, 15.19], [-0.0, 4.9, 16.27], [4.24, 0.83, 17.29], [1.41, 4.08, 6.71], [2.82, 3.26, 8.89], [1.41, 2.45, 9.94], [1.41, 4.08, 11.03], [2.82, 3.26, 13.11], [1.41, 4.08, 15.2], [1.41, 2.44, 16.27], [2.84, 3.25, 17.29], [4.22, 2.46, 29.0], [-0.01, 0.02, 29.11], [2.79, 0.02, 29.11], [1.39, 2.44, 29.11], [1.39, 4.09, 26.61], [2.8, 1.63, 26.68], [-0.01, 1.64, 26.68], [-1.43, 4.09, 26.68], [1.4, 0.82, 24.28], [-0.02, 3.27, 24.29], [2.81, 3.27, 24.28], [4.22, 0.83, 24.28], [4.23, 2.45, 21.89], [0.0, 0.01, 21.91], [2.81, 0.01, 21.91], [1.4, 2.44, 21.91], [1.4, 4.08, 19.59], [2.85, 1.65, 19.41], [-0.04, 1.65, 19.4], [-1.42, 4.04, 19.41]], "largest_force_eV_per_A": 0.015}, "run_times": ["structure search with the learned potential PET-MAD and D3 (52 atoms): 121 s on 16 vCPUs (AMD EPYC).", "r²SCAN+rVV10 relaxation of a slab in our DFT code, 3 runs (20 to 52 atoms): 39 to 215 s each on 16 vCPUs (AMD EPYC, Intel Xeon).", "r²SCAN+rVV10 single point of a slab in our DFT code, 3 runs (20 to 52 atoms): 27 to 212 s each on 16 vCPUs (AMD EPYC, Intel Xeon)."]}